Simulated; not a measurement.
{"material": "Ta₂B on SiGe(110)", "family": "metallic compounds on silicon and germanium", "design": {"semiconductor": "SiGe", "face": "(110)", "contact": "Ta2B"}, "name": "Ta₂B on SiGe(110)", "semiconductor": "SiGe", "semiconductor_face": "(110)", "contact": "Ta2B", "contact_structure": "relaxed from COD 1511330", "contact_space_group": "I4/mcm", "spin": "none, so any magnetic order is left out", "terminating_element": null, "segregated_element": null, "method": "Periodic cells of alternating semiconductor and contact, each with two interfaces and its own orientation of the contact, which takes the strain. The learned potential PET-MAD chose each cell's endings and arrangement. Our DFT code then relaxed all but the semiconductor's middle in r²SCAN (PAW, 480 eV). A barrier joins r²SCAN's Fermi level to the bulk's HSE06 band edges through the electrostatic potential in that middle, with spin–orbit coupling in the valence edge. It and the interface energy are means of the cell's two interfaces. The interface energy is against the bulk semiconductor and the strained contact, whose strain energy is the learned potential's, at the chemical potentials given, which are in the middle of any range that is left free, and against the pure element for any added atoms. That with no reservoir has each cell at the potentials that favour it least, of those that the two crystals allow. A relaxation has settled once its forces are under 0.12 eV/Å and the next step promises under 0.03 eV, or once they are under 0.35 eV/Å and two steps have gained under 0.03 eV.", "check_against_measurements": {"summary": "This method failed its comparison with measurements on such contacts. Against published barriers of 12 compound contacts on Si and Ge, half of them sputtered nitrides and most with one reading, it was 0.30 eV off (root mean square). The difference between two contacts was 0.36 eV off, which is worse than the 0.26 eV of predicting none, and had the right sign in only 7 of 18 pairs that differ by 0.2 eV or more. Three of the nitrides, including the worst miss, had an amorphous layer at the interface, which the calculation lacks, but it fails without them too. SiGe and interface energies are unchecked. So these values are this method's, and aren't known to be a real contact's.", "properties": {}}, "notes": ["every interface is clean and at 0 K; the search lets the outer 3 to 4 Å of each crystal mix, which for a reactive metal can take up most or all of the contact, as that may be only 11 Å thick", "the search is short and can miss the lowest arrangement, and the barriers have no image lowering or band bending", "the k-mesh is shifted to leave out the zone's centre, so states at a band's very edge aren't sampled; a negative barrier means that the Fermi level lies in the band, and its size is rough", "VASP supplied the band edges' small steps from the k-mesh to the true extrema, and the spin–orbit shift", "SiGe is an ordered crystal, which stands for the alloy with equal parts"], "caution": "Some of these results are doubtful; see the notes after them.", "electron_barrier_eV": 0.58, "hole_barrier_eV": 0.45, "hse06_band_gap_eV": 1.03, "interface_energy_J_per_m2": 1.16, "interface_energy_with_no_reservoir_J_per_m2": 1.43, "values_are": "means over the cells", "cells_without_a_result": 0, "barrier_standard_error_eV": 0.08, "barrier_standard_error_is": "from the 0.14 eV by which such a contact's cells usually scatter", "chemical_potentials_against_the_elements_eV": {"Si": 0.01, "Ge": 0.01, "Ta": -0.44, "B": -0.89}, "cells": [{"contact_face": "(101)", "contact_strains_percent": [3.7, -4.2], "area_angstrom2": 43.5, "formula": "B15Ge24Si29Ta32", "electron_barrier_eV": 0.65, "hole_barrier_eV": 0.38, "interface_energy_J_per_m2": 1.03, "rough_electron_barriers_at_the_semiconductors_upper_and_lower_faces_from_the_field_in_its_middle_eV": [0.8, 0.5], "k_mesh": [6, 4, 1], "largest_force_eV_per_angstrom": 0.085, "relaxation_settled": true, "thickest_mixed_layer_angstrom": 0.2, "contact_atoms": 47, "contact_atoms_over_3.6_angstrom_from_the_semiconductors": 27, "structure_from_the_learned_potential": {"lattice_angstrom": [[0.0, 5.545, 0.0], [-7.841, 0.0, 0.0], [-1.029, 0.964, 40.035]], "species": ["Ta", "Ta", "B", "Ta", "B", "Ta", "B", "B", "Ta", "Ta", "Ta", "Ta", "Si", "Si", "Si", "Si", "Ge", "Si", "Ge", "Si", "Ge", "Ge", "Si", "Si", "Si", "Ge", "Ge", "Si", "Si", "Ge", "Ge", "Si", "Si", "Ge", "Ge", "Si", "Si", "Ge", "Ge", "Si", "Si", "Ge", "Ge", "Si", "Si", "Ge", "Ge", "Si", "Si", "Ge", "Ge", "Si", "Si", "Ge", "Ge", "Si", "Ge", "Ge", "Si", "Ge", "Si", "Ge", "Si", "Si", "Ta", "Si", "Ta", "Ta", "Ta", "B", "Ta", "Ta", "B", "B", "Ta", "Ta", "Ta", "Ta", "B", "B", "Ta", "Ta", "Ta", "Ta", "B", "B", "Ta", "Ta", "Ta", "Ta", "B", "B", "Ta", "Ta", "Ta", "Ta", "B", "B", "Ta", "Ta"], "cartesian_positions_angstrom": [[-5.054, 0.809, -16.793], [-1.157, 3.591, -16.748], [-6.807, 2.583, -16.25], [-4.316, 3.433, -16.256], [-2.865, 5.352, -16.193], [-0.408, 0.659, -16.178], [-0.198, 2.601, -14.856], [-4.2, 5.36, -14.874], [-6.668, 4.462, -14.727], [-2.64, 1.688, -14.649], [-5.841, 1.626, -14.243], [-1.921, 4.412, -14.071], [-4.361, 3.57, -13.722], [-0.303, 0.887, -13.468], [-3.987, 0.447, -12.843], [-1.801, 2.42, -12.105], [0.001, 4.175, -11.928], [-5.89, 2.704, -11.894], [-3.688, 3.994, -11.386], [-0.004, 5.496, -9.894], [-1.913, 1.382, -9.862], [-5.921, 1.394, -9.826], [-3.918, 0.083, -9.673], [-1.943, 2.785, -7.892], [-5.888, 2.764, -7.853], [-7.829, 4.172, -7.875], [-3.918, 4.155, -7.786], [-3.916, 0.014, -5.857], [-0.0, -0.002, -5.894], [-5.885, 1.387, -5.883], [-1.949, 1.396, -5.907], [-1.96, 2.772, -3.921], [-5.881, 2.772, -3.921], [-3.921, 4.158, -3.921], [0.0, 4.158, -3.921], [0.0, 0.0, -1.96], [-3.921, 0.0, -1.96], [-1.96, 1.386, -1.96], [-5.881, 1.386, -1.96], [-5.881, 2.772, 0.0], [-1.96, 2.772, 0.0], [0.0, 4.158, 0.0], [-3.921, 4.158, 0.0], [-3.921, 0.0, 1.96], [0.0, 0.0, 1.96], [-5.881, 1.386, 1.96], [-1.96, 1.386, 1.96], [-1.96, 2.772, 3.921], [-5.881, 2.772, 3.921], [-3.921, 4.158, 3.921], [0.0, 4.158, 3.921], [0.009, -0.019, 5.891], [-3.937, 0.006, 5.907], [-1.956, 1.377, 5.856], [-5.888, 1.392, 5.901], [-1.974, 2.815, 7.765], [-7.8, 4.135, 7.859], [-3.953, 4.138, 7.87], [-5.868, 2.71, 7.921], [-2.087, 1.208, 9.498], [-0.02, -0.013, 9.842], [-5.856, 1.349, 9.936], [-3.964, 5.224, 10.043], [-1.605, 2.587, 11.42], [-3.932, 1.558, 11.934], [-5.532, 3.622, 12.102], [-0.113, 4.477, 12.148], [-7.143, 1.664, 12.529], [-3.127, 4.453, 12.551], [-1.72, 0.766, 12.706], [-5.517, 5.441, 13.967], [-1.6, 2.667, 14.072], [-3.039, 0.759, 14.056], [-6.995, 3.514, 14.116], [-4.775, 2.53, 14.543], [-0.862, 5.32, 14.659], [-3.37, 4.5, 15.758], [-7.264, 1.733, 15.769], [-5.105, 0.756, 16.319], [-1.201, 3.519, 16.36], [-2.649, 1.608, 16.403], [-6.539, 4.384, 16.394], [-4.911, 2.677, 17.724], [-0.988, 5.445, 17.729], [-6.352, 0.765, 17.789], [-2.442, 3.532, 17.799], [-4.18, 5.327, 18.34], [-0.258, 2.548, 18.35], [-2.761, 1.747, 19.518], [-6.679, 4.524, 19.51], [-4.498, 3.537, 20.069], [-0.583, 0.762, 20.073], [-2.032, 4.395, 20.133], [-5.948, 1.624, 20.132], [-4.3, 5.468, 21.462], [-0.392, 2.69, 21.463], [-5.749, 3.548, 21.511], [-1.832, 0.774, 21.532], [-3.574, 2.567, 22.104], [-7.51, 5.338, 22.096]]}, "structure_relaxed_in_r2scan": {"lattice_angstrom": [[0.0, 5.545, 0.0], [-7.841, 0.0, 0.0], [-0.98, 0.949, 40.012]], "species": ["Ta", "Ta", "B", "Ta", "B", "Ta", "B", "B", "Ta", "Ta", "Ta", "Ta", "Si", "Si", "Si", "Si", "Ge", "Si", "Ge", "Si", "Ge", "Ge", "Si", "Si", "Si", "Ge", "Ge", "Si", "Si", "Ge", "Ge", "Si", "Si", "Ge", "Ge", "Si", "Si", "Ge", "Ge", "Si", "Si", "Ge", "Ge", "Si", "Si", "Ge", "Ge", "Si", "Si", "Ge", "Ge", "Si", "Si", "Ge", "Ge", "Si", "Ge", "Ge", "Si", "Ge", "Si", "Ge", "Si", "Si", "Ta", "Si", "Ta", "Ta", "Ta", "B", "Ta", "Ta", "B", "B", "Ta", "Ta", "Ta", "Ta", "B", "B", "Ta", "Ta", "Ta", "Ta", "B", "B", "Ta", "Ta", "Ta", "Ta", "B", "B", "Ta", "Ta", "Ta", "Ta", "B", "B", "Ta", "Ta"], "cartesian_positions_angstrom": [[-5.086, 0.793, -16.799], [-1.168, 3.588, -16.752], [-6.822, 2.583, -16.26], [-4.297, 3.421, -16.245], [-2.874, 5.346, -16.202], [-0.388, 0.642, -16.16], [-0.215, 2.602, -14.855], [-4.229, 5.368, -14.854], [-6.668, 4.443, -14.75], [-2.665, 1.672, -14.688], [-5.842, 1.629, -14.252], [-1.877, 4.377, -14.072], [-4.353, 3.568, -13.71], [-0.308, 0.884, -13.446], [-3.993, 0.451, -12.829], [-1.778, 2.377, -12.096], [-0.025, 4.2, -11.953], [-5.86, 2.752, -11.889], [-3.673, 3.998, -11.361], [-0.014, 5.484, -9.88], [-1.913, 1.392, -9.856], [-5.931, 1.412, -9.849], [-3.925, 0.096, -9.657], [-1.942, 2.797, -7.886], [-5.891, 2.758, -7.851], [-7.825, 4.168, -7.865], [-3.928, 4.155, -7.785], [-3.918, 0.011, -5.855], [-0.003, -0.002, -5.892], [-5.886, 1.384, -5.882], [-1.955, 1.398, -5.909], [-1.96, 2.772, -3.921], [-5.881, 2.772, -3.921], [-3.921, 4.158, -3.921], [0.0, 4.158, -3.921], [0.0, 0.0, -1.96], [-3.921, 0.0, -1.96], [-1.96, 1.386, -1.96], [-5.881, 1.386, -1.96], [-5.881, 2.772, 0.0], [-1.96, 2.772, 0.0], [0.0, 4.158, 0.0], [-3.921, 4.158, 0.0], [-3.921, 0.0, 1.96], [0.0, 0.0, 1.96], [-5.881, 1.386, 1.96], [-1.96, 1.386, 1.96], [-1.96, 2.772, 3.921], [-5.881, 2.772, 3.921], [-3.921, 4.158, 3.921], [0.0, 4.158, 3.921], [0.031, -0.019, 5.896], [-3.926, 0.016, 5.9], [-1.941, 1.374, 5.849], [-5.875, 1.399, 5.898], [-1.969, 2.814, 7.756], [-7.788, 4.135, 7.861], [-3.945, 4.154, 7.857], [-5.847, 2.712, 7.93], [-2.036, 1.232, 9.497], [-0.003, -0.031, 9.848], [-5.822, 1.292, 9.904], [-3.854, 5.209, 10.049], [-1.693, 2.592, 11.396], [-3.993, 1.539, 11.951], [-5.614, 3.622, 12.174], [-0.236, 4.463, 12.151], [-7.195, 1.636, 12.534], [-3.162, 4.464, 12.574], [-1.746, 0.747, 12.686], [-5.601, 5.465, 13.96], [-1.677, 2.647, 14.048], [-3.078, 0.752, 14.064], [-7.028, 3.509, 14.116], [-4.819, 2.528, 14.537], [-0.886, 5.32, 14.659], [-3.386, 4.488, 15.741], [-7.291, 1.729, 15.768], [-5.099, 0.751, 16.286], [-1.198, 3.51, 16.313], [-2.65, 1.622, 16.424], [-6.537, 4.403, 16.398], [-4.95, 2.663, 17.685], [-1.027, 5.426, 17.7], [-6.39, 0.767, 17.801], [-2.475, 3.536, 17.801], [-4.188, 5.324, 18.322], [-0.263, 2.557, 18.339], [-2.747, 1.727, 19.501], [-6.668, 4.506, 19.492], [-4.466, 3.52, 20.041], [-0.545, 0.752, 20.038], [-1.983, 4.399, 20.14], [-5.9, 1.624, 20.117], [-4.287, 5.434, 21.418], [-0.374, 2.666, 21.429], [-5.737, 3.536, 21.513], [-1.82, 0.77, 21.533], [-3.538, 2.543, 22.087], [-7.469, 5.318, 22.064]]}}, {"contact_face": "(001)", "contact_strains_percent": [1.6, -4.2], "area_angstrom2": 65.2, "formula": "B20Ge39Si43Ta48", "electron_barrier_eV": 0.54, "hole_barrier_eV": 0.5, "interface_energy_J_per_m2": 1.21, "depth_of_the_deepest_atom_whose_bonding_differs_from_the_bulks_angstrom": 3.9, "k_mesh": [6, 2, 1], "largest_force_eV_per_angstrom": 0.029, "relaxation_settled": true, "thickest_mixed_layer_angstrom": 0.0, "contact_atoms": 68, "contact_atoms_over_3.6_angstrom_from_the_semiconductors": 44, "structure_from_the_learned_potential": {"lattice_angstrom": [[0.0, 5.545, 0.0], [-11.762, 0.0, 0.0], [1.094, -2.772, 40.197]], "species": ["Ta", "Ta", "Ta", "Ta", "Ta", "Ta", "Ta", "Ta", "B", "B", "B", "B", "Ta", "Ta", "Ta", "Ta", "Ta", "Ta", "Ta", "Ta", "Si", "Si", "Si", "Si", "Si", "Si", "Ge", "Ge", "Si", "Si", "Si", "Ge", "Ge", "Ge", "Si", "Si", "Si", "Ge", "Ge", "Ge", "Si", "Si", "Si", "Ge", "Ge", "Ge", "Si", "Si", "Si", "Ge", "Ge", "Ge", "Si", "Si", "Si", "Ge", "Ge", "Ge", "Si", "Si", "Si", "Ge", "Ge", "Ge", "Si", "Si", "Si", "Ge", "Ge", "Ge", "Si", "Si", "Si", "Ge", "Ge", "Ge", "Ge", "Ge", "Si", "Ge", "Si", "Si", "Si", "Si", "Ge", "Ge", "Ge", "Si", "Ge", "Si", "Ge", "Si", "Si", "Ge", "Ge", "Ge", "Si", "Si", "Ge", "Ge", "Si", "Si", "Ta", "Ta", "Ta", "Ta", "Ta", "Ta", "Ta", "Ta", "B", "B", "B", "B", "Ta", "Ta", "Ta", "Ta", "Ta", "Ta", "Ta", "Ta", "B", "B", "B", "B", "Ta", "Ta", "Ta", "Ta", "Ta", "Ta", "Ta", "Ta", "B", "B", "B", "B", "Ta", "Ta", "Ta", "Ta", "Ta", "Ta", "Ta", "Ta", "B", "B", "B", "B"], "cartesian_positions_angstrom": [[-8.909, 3.103, -14.428], [-0.223, 4.057, -14.412], [-3.032, 3.117, -14.402], [-9.875, 0.226, -14.419], [-6.093, 4.05, -14.421], [-1.178, 1.169, -14.404], [-7.056, 1.164, -14.416], [-3.986, 0.227, -14.392], [-10.915, 2.144, -13.429], [-7.999, 4.913, -13.044], [-5.065, 2.124, -13.411], [-2.108, 4.937, -12.915], [-9.951, 3.902, -11.945], [-4.108, 3.917, -11.957], [-6.942, 3.033, -11.957], [-0.09, 0.38, -11.954], [-0.994, 3.036, -11.948], [-9.03, 1.22, -11.936], [-3.168, 1.3, -11.918], [-6.05, 0.314, -11.901], [-2.037, 4.852, -10.558], [-5.048, 2.215, -10.187], [-7.958, 4.782, -10.282], [-10.734, 2.183, -10.093], [-7.4, 1.536, -9.859], [-1.49, 1.587, -9.868], [-4.383, 5.399, -9.775], [-10.523, 5.236, -9.752], [-5.912, 2.665, -7.96], [-9.906, 2.687, -7.856], [-1.891, 2.853, -7.891], [-7.893, 4.051, -7.933], [-3.97, 4.12, -7.69], [-11.682, 4.237, -7.682], [-0.006, 0.074, -5.802], [-7.841, -0.07, -5.954], [-3.9, 0.049, -5.836], [-1.952, 1.454, -5.904], [-9.772, 1.351, -5.88], [-5.9, 1.358, -5.924], [-9.802, 2.772, -3.921], [-5.881, 2.772, -3.921], [-1.96, 2.772, -3.921], [0.0, 4.158, -3.921], [-7.841, 4.158, -3.921], [-3.921, 4.158, -3.921], [-7.841, 0.0, -1.96], [-3.921, 0.0, -1.96], [0.0, 0.0, -1.96], [-9.802, 1.386, -1.96], [-5.881, 1.386, -1.96], [-1.96, 1.386, -1.96], [-5.881, 2.772, 0.0], [-1.96, 2.772, 0.0], [-9.802, 2.772, 0.0], [-7.841, 4.158, 0.0], [-3.921, 4.158, 0.0], [0.0, 4.158, 0.0], [-3.921, 0.0, 1.96], [0.0, 0.0, 1.96], [-7.841, 0.0, 1.96], [-5.881, 1.386, 1.96], [-1.96, 1.386, 1.96], [-9.802, 1.386, 1.96], [-1.96, 2.772, 3.921], [-9.802, 2.772, 3.921], [-5.881, 2.772, 3.921], [-3.921, 4.158, 3.921], [0.0, 4.158, 3.921], [-7.841, 4.158, 3.921], [-0.019, 0.004, 5.872], [-7.834, 0.005, 5.875], [-3.922, -0.012, 5.906], [-1.973, 1.392, 5.899], [-9.806, 1.376, 5.87], [-5.871, 1.391, 5.891], [-7.838, 4.155, 7.827], [-0.027, 4.155, 7.822], [-9.815, 2.797, 7.8], [-3.913, 4.159, 7.896], [-5.868, 2.766, 7.869], [-1.98, 2.75, 7.893], [-7.865, 0.06, 9.739], [-11.769, 5.578, 9.746], [-9.834, 1.419, 9.748], [-5.848, 1.317, 9.799], [-1.983, 1.364, 9.882], [-3.913, 5.474, 9.926], [-7.833, 4.105, 11.553], [-9.822, 2.804, 11.686], [-0.046, 4.225, 11.685], [-5.937, 2.677, 11.739], [-1.991, 2.74, 11.869], [-3.989, 4.111, 11.94], [-3.508, 1.487, 13.674], [-9.305, 1.596, 13.734], [-0.398, 5.382, 13.829], [-7.535, 4.437, 13.898], [-6.6, 2.063, 13.986], [-0.978, 2.23, 14.034], [-3.992, 4.738, 14.378], [-9.866, 4.861, 14.561], [-2.02, 0.305, 15.868], [-7.801, 0.442, 15.911], [-8.774, 3.038, 15.924], [-10.9, 1.288, 15.913], [-5.952, 3.928, 15.928], [-4.982, 1.219, 15.951], [-2.912, 2.997, 15.957], [-0.081, 3.91, 15.951], [-9.825, 4.94, 16.89], [-3.958, 4.896, 17.016], [-1.028, 2.112, 17.384], [-6.881, 2.164, 17.402], [-3.019, 1.157, 18.393], [-8.905, 1.175, 18.383], [-11.709, 0.22, 18.377], [-7.955, 4.069, 18.385], [-10.764, 3.116, 18.389], [-4.878, 3.106, 18.401], [-2.056, 4.042, 18.402], [-5.845, 0.231, 18.405], [-3.951, 4.908, 19.914], [-9.835, 4.915, 19.892], [-6.9, 2.151, 19.342], [-1.007, 2.126, 19.341], [-5.007, 1.283, 20.858], [-10.891, 1.284, 20.849], [-8.781, 2.999, 20.851], [-2.895, 2.994, 20.858], [-5.969, 3.939, 20.855], [-11.849, 3.936, 20.854], [-7.822, 0.347, 20.852], [-1.939, 0.339, 20.858], [-6.892, 2.139, 22.355], [-1.012, 2.139, 22.365], [-9.835, 4.913, 21.81], [-3.951, 4.909, 21.82], [-7.95, 4.055, 23.316], [-2.068, 4.055, 23.33], [-11.719, 0.224, 23.321], [-5.837, 0.223, 23.322], [-8.91, 1.166, 23.316], [-3.027, 1.163, 23.326], [-10.761, 3.117, 23.32], [-4.879, 3.112, 23.323], [-9.836, 4.915, 24.828], [-3.946, 4.905, 24.838], [-1.012, 2.139, 24.278], [-6.894, 2.137, 24.258]]}, "structure_relaxed_in_r2scan": {"lattice_angstrom": [[0.0, 5.545, 0.0], [-11.762, 0.0, 0.0], [1.153, -2.725, 40.171]], "species": ["Ta", "Ta", "Ta", "Ta", "Ta", "Ta", "Ta", "Ta", "B", "B", "B", "B", "Ta", "Ta", "Ta", "Ta", "Ta", "Ta", "Ta", "Ta", "Si", "Si", "Si", "Si", "Si", "Si", "Ge", "Ge", "Si", "Si", "Si", "Ge", "Ge", "Ge", "Si", "Si", "Si", "Ge", "Ge", "Ge", "Si", "Si", "Si", "Ge", "Ge", "Ge", "Si", "Si", "Si", "Ge", "Ge", "Ge", "Si", "Si", "Si", "Ge", "Ge", "Ge", "Si", "Si", "Si", "Ge", "Ge", "Ge", "Si", "Si", "Si", "Ge", "Ge", "Ge", "Si", "Si", "Si", "Ge", "Ge", "Ge", "Ge", "Ge", "Si", "Ge", "Si", "Si", "Si", "Si", "Ge", "Ge", "Ge", "Si", "Ge", "Si", "Ge", "Si", "Si", "Ge", "Ge", "Ge", "Si", "Si", "Ge", "Ge", "Si", "Si", "Ta", "Ta", "Ta", "Ta", "Ta", "Ta", "Ta", "Ta", "B", "B", "B", "B", "Ta", "Ta", "Ta", "Ta", "Ta", "Ta", "Ta", "Ta", "B", "B", "B", "B", "Ta", "Ta", "Ta", "Ta", "Ta", "Ta", "Ta", "Ta", "B", "B", "B", "B", "Ta", "Ta", "Ta", "Ta", "Ta", "Ta", "Ta", "Ta", "B", "B", "B", "B"], "cartesian_positions_angstrom": [[-9.029, 3.011, -14.433], [-0.312, 3.966, -14.424], [-3.156, 3.034, -14.41], [-10.012, 0.165, -14.426], [-6.165, 3.943, -14.419], [-1.281, 1.101, -14.422], [-7.143, 1.088, -14.411], [-4.125, 0.168, -14.397], [-11.036, 2.071, -13.411], [-8.098, 4.819, -13.078], [-5.163, 2.038, -13.365], [-2.226, 4.866, -12.989], [-10.056, 3.813, -11.972], [-4.209, 3.826, -11.96], [-7.078, 2.939, -11.986], [-0.19, 0.303, -11.976], [-1.141, 2.987, -11.971], [-9.117, 1.099, -11.961], [-3.238, 1.214, -11.925], [-6.152, 0.217, -11.883], [-2.094, 4.784, -10.466], [-5.164, 2.151, -10.128], [-8.027, 4.66, -10.231], [-10.78, 2.106, -10.05], [-7.608, 1.491, -9.834], [-1.56, 1.58, -9.868], [-4.47, 5.332, -9.79], [-10.618, 5.138, -9.781], [-5.883, 2.668, -7.908], [-9.852, 2.616, -7.841], [-1.906, 2.852, -7.885], [-7.885, 4.026, -7.878], [-3.981, 4.132, -7.666], [-11.645, 4.161, -7.656], [-0.012, 0.062, -5.812], [-7.84, -0.065, -5.932], [-3.891, 0.06, -5.82], [-1.951, 1.455, -5.899], [-9.776, 1.329, -5.849], [-5.897, 1.349, -5.899], [-9.802, 2.772, -3.921], [-5.881, 2.772, -3.921], [-1.96, 2.772, -3.921], [0.0, 4.158, -3.921], [-7.841, 4.158, -3.921], [-3.921, 4.158, -3.921], [-7.841, 0.0, -1.96], [-3.921, 0.0, -1.96], [0.0, 0.0, -1.96], [-9.802, 1.386, -1.96], [-5.881, 1.386, -1.96], [-1.96, 1.386, -1.96], [-5.881, 2.772, 0.0], [-1.96, 2.772, 0.0], [-9.802, 2.772, 0.0], [-7.841, 4.158, 0.0], [-3.921, 4.158, 0.0], [0.0, 4.158, 0.0], [-3.921, 0.0, 1.96], [0.0, 0.0, 1.96], [-7.841, 0.0, 1.96], [-5.881, 1.386, 1.96], [-1.96, 1.386, 1.96], [-9.802, 1.386, 1.96], [-1.96, 2.772, 3.921], [-9.802, 2.772, 3.921], [-5.881, 2.772, 3.921], [-3.921, 4.158, 3.921], [0.0, 4.158, 3.921], [-7.841, 4.158, 3.921], [-0.002, 0.006, 5.868], [-7.818, 0.011, 5.869], [-3.907, -0.008, 5.903], [-1.958, 1.392, 5.892], [-9.791, 1.38, 5.869], [-5.858, 1.396, 5.887], [-7.817, 4.164, 7.816], [-0.0, 4.156, 7.812], [-9.786, 2.81, 7.792], [-3.891, 4.164, 7.888], [-5.846, 2.777, 7.858], [-1.956, 2.757, 7.876], [-7.838, 0.068, 9.726], [-11.725, 5.601, 9.716], [-9.798, 1.436, 9.732], [-5.824, 1.324, 9.773], [-1.953, 1.363, 9.852], [-3.892, 5.479, 9.91], [-7.777, 4.116, 11.545], [-9.779, 2.822, 11.671], [-0.011, 4.241, 11.645], [-5.9, 2.666, 11.717], [-1.9, 2.773, 11.794], [-3.94, 4.09, 11.921], [-3.613, 1.507, 13.733], [-9.328, 1.611, 13.743], [-0.431, 5.313, 13.808], [-7.501, 4.429, 13.892], [-6.654, 1.989, 13.969], [-1.021, 2.172, 14.0], [-4.01, 4.689, 14.309], [-9.892, 4.815, 14.517], [-2.046, 0.244, 15.853], [-7.857, 0.372, 15.941], [-8.828, 3.015, 15.936], [-10.929, 1.249, 15.913], [-5.98, 3.895, 15.91], [-5.032, 1.14, 15.948], [-2.975, 2.967, 15.98], [-0.134, 3.858, 15.937], [-9.889, 4.901, 16.941], [-3.994, 4.857, 17.041], [-1.067, 2.073, 17.356], [-6.944, 2.132, 17.367], [-3.053, 1.134, 18.389], [-8.956, 1.145, 18.394], [-11.786, 0.206, 18.377], [-7.989, 4.014, 18.392], [-10.819, 3.079, 18.392], [-4.941, 3.064, 18.392], [-2.068, 3.985, 18.395], [-5.928, 0.215, 18.395], [-4.0, 4.876, 19.839], [-9.884, 4.88, 19.847], [-6.955, 2.115, 19.379], [-1.048, 2.099, 19.383], [-5.02, 1.231, 20.844], [-10.9, 1.227, 20.838], [-8.863, 2.986, 20.843], [-2.976, 2.983, 20.841], [-6.006, 3.912, 20.844], [-11.889, 3.917, 20.847], [-7.875, 0.295, 20.846], [-1.995, 0.297, 20.847], [-6.94, 2.104, 22.293], [-1.061, 2.108, 22.294], [-9.88, 4.879, 21.848], [-4.002, 4.876, 21.854], [-7.959, 4.002, 23.296], [-2.077, 4.0, 23.308], [-11.8, 0.213, 23.296], [-5.918, 0.208, 23.306], [-8.95, 1.142, 23.297], [-3.06, 1.148, 23.302], [-10.816, 3.07, 23.293], [-4.934, 3.066, 23.302], [-9.89, 4.885, 24.757], [-3.992, 4.875, 24.76], [-1.062, 2.111, 24.302], [-6.94, 2.102, 24.302]]}}, {"contact_face": "(101)", "contact_strains_percent": [4.9, -5.2], "area_angstrom2": 87.0, "formula": "B23Ge52Si52Ta51", "electron_barrier_eV": 0.56, "hole_barrier_eV": 0.47, "interface_energy_J_per_m2": 1.23, "rough_electron_barriers_at_the_semiconductors_upper_and_lower_faces_from_the_field_in_its_middle_eV": [0.63, 0.48], "k_mesh": [4, 4, 1], "largest_force_eV_per_angstrom": 0.068, "relaxation_settled": true, "thickest_mixed_layer_angstrom": 1.9, "contact_atoms": 74, "contact_atoms_over_3.6_angstrom_from_the_semiconductors": 40, "structure_from_the_learned_potential": {"lattice_angstrom": [[7.841, 5.545, 0.0], [-7.841, 5.545, 0.0], [4.62, 0.465, 37.015]], "species": ["Ta", "B", "Ta", "B", "B", "B", "Ta", "Ta", "B", "B", "B", "B", "Ta", "Ta", "Ta", "Ta", "Ta", "Ta", "Ta", "Ta", "Si", "Ge", "Si", "Ge", "Si", "Ta", "Ta", "Si", "Ge", "Ge", "Si", "Ge", "Ge", "Si", "Si", "Ge", "Ge", "Si", "Si", "Ge", "Ge", "Ge", "Si", "Si", "Si", "Ge", "Si", "Si", "Si", "Si", "Ge", "Ge", "Ge", "Ge", "Si", "Si", "Si", "Si", "Ge", "Ge", "Ge", "Ge", "Si", "Si", "Si", "Si", "Ge", "Ge", "Ge", "Ge", "Si", "Si", "Si", "Si", "Ge", "Ge", "Ge", "Ge", "Si", "Si", "Si", "Si", "Ge", "Ge", "Ge", "Ge", "Si", "Si", "Si", "Si", "Ge", "Ge", "Ge", "Ge", "Si", "Si", "Si", "Si", "Ge", "Ge", "Ge", "Ge", "Si", "Si", "Ge", "Ge", "Ge", "Ge", "Si", "Si", "Ge", "Ge", "Si", "Si", "Si", "Si", "Ge", "Ge", "Si", "Ge", "Ta", "Ge", "Ge", "Si", "Ge", "Si", "Ta", "Ta", "Ta", "Ta", "Si", "Ta", "Ta", "B", "Ta", "Ta", "B", "B", "B", "Ta", "Ta", "Ta", "B", "Ta", "B", "B", "Ta", "Ta", "Ta", "Ta", "Ta", "Ta", "Ta", "Ta", "B", "B", "B", "B", "Ta", "Ta", "Ta", "Ta", "Ta", "Ta", "Ta", "Ta", "B", "B", "B", "B", "Ta", "Ta", "Ta", "Ta", "Ta", "Ta", "Ta", "Ta"], "cartesian_positions_angstrom": [[-2.42, 1.725, -15.613], [3.203, 2.78, -15.636], [1.499, 4.531, -15.592], [1.275, 6.916, -15.586], [-2.714, 4.167, -15.58], [7.146, 5.53, -15.578], [-0.439, 8.643, -15.548], [-4.41, 5.912, -15.54], [3.563, 4.025, -14.374], [1.519, 8.134, -14.32], [-2.382, 5.364, -14.242], [-0.447, 1.193, -14.227], [-0.864, 3.575, -14.135], [3.127, 6.309, -14.114], [-2.858, 7.693, -14.11], [-6.674, 4.953, -14.098], [0.094, 6.328, -13.575], [6.022, 4.755, -13.576], [-3.888, 3.575, -13.544], [1.971, 2.603, -13.49], [5.494, 7.087, -13.053], [-4.684, 5.98, -12.608], [1.904, 7.995, -12.24], [3.738, 4.154, -12.144], [-1.565, 8.103, -11.949], [0.053, 1.321, -11.892], [-2.156, 5.568, -11.866], [0.263, 4.082, -11.801], [0.161, 9.688, -11.671], [-2.069, 3.099, -11.31], [3.88, 5.428, -9.988], [1.983, 6.932, -9.971], [1.973, 1.49, -9.898], [0.024, 5.517, -9.898], [-3.888, 5.632, -9.863], [-1.912, 7.08, -9.707], [5.87, 6.782, -9.69], [-7.732, 5.481, -9.651], [2.019, 8.267, -7.93], [3.877, 4.186, -7.906], [-3.903, 4.175, -7.903], [-0.014, 4.167, -7.879], [1.935, 2.784, -7.88], [-1.959, 2.759, -7.823], [-1.977, 8.379, -7.762], [0.058, 9.641, -7.735], [-3.933, 5.524, -5.904], [0.021, 0.026, -5.85], [0.006, 5.541, -5.904], [3.917, 5.535, -5.901], [1.973, 6.937, -5.908], [-1.969, 6.905, -5.865], [5.878, 6.925, -5.864], [-5.864, 6.953, -5.9], [-1.96, 8.317, -3.921], [1.96, 2.772, -3.921], [1.96, 8.317, -3.921], [-1.96, 2.772, -3.921], [-3.921, 4.158, -3.921], [0.0, 9.703, -3.921], [0.0, 4.158, -3.921], [3.921, 4.158, -3.921], [0.0, 0.0, -1.96], [3.921, 5.545, -1.96], [-3.921, 5.545, -1.96], [0.0, 5.545, -1.96], [-1.96, 6.931, -1.96], [-5.881, 6.931, -1.96], [1.96, 6.931, -1.96], [5.881, 6.931, -1.96], [1.96, 2.772, 0.0], [-1.96, 2.772, 0.0], [-1.96, 8.317, 0.0], [1.96, 8.317, 0.0], [0.0, 9.703, 0.0], [3.921, 4.158, 0.0], [-3.921, 4.158, 0.0], [0.0, 4.158, 0.0], [3.921, 5.545, 1.96], [0.0, 5.545, 1.96], [-7.841, 5.545, 1.96], [-3.921, 5.545, 1.96], [-5.881, 6.931, 1.96], [5.881, 6.931, 1.96], [-1.96, 6.931, 1.96], [1.96, 6.931, 1.96], [-1.96, 2.772, 3.921], [1.96, 8.317, 3.921], [1.96, 2.772, 3.921], [-1.96, 8.317, 3.921], [3.921, 4.158, 3.921], [0.0, 4.158, 3.921], [0.0, 9.703, 3.921], [-3.921, 4.158, 3.921], [-0.026, 5.536, 5.907], [-3.909, 5.551, 5.874], [3.947, 5.521, 5.91], [-0.026, 0.006, 5.885], [5.874, 6.951, 5.91], [1.962, 6.882, 5.827], [-5.881, 6.923, 5.871], [-1.963, 6.953, 5.925], [1.943, 8.396, 7.665], [1.957, 2.822, 7.784], [-0.063, 9.687, 7.84], [-3.899, 4.168, 7.834], [-0.016, 4.153, 7.883], [3.954, 4.16, 7.913], [-1.953, 2.751, 7.92], [-1.976, 8.248, 7.987], [1.9, 6.955, 9.486], [1.895, 1.406, 9.67], [-0.023, 11.062, 9.794], [-3.989, 5.554, 9.794], [3.937, 5.585, 9.89], [0.022, 5.395, 9.959], [-1.944, 6.795, 9.976], [-1.91, 1.474, 9.978], [1.885, 8.184, 11.56], [1.536, 2.896, 11.61], [2.008, 5.556, 11.686], [-4.461, 4.454, 11.831], [0.034, 9.826, 11.916], [-0.81, 2.253, 12.184], [4.469, 5.223, 12.402], [-1.546, 6.57, 12.524], [-0.114, 4.634, 13.278], [-6.158, 6.211, 13.304], [3.756, 7.607, 13.349], [-1.957, 8.956, 13.416], [-3.632, 7.062, 13.626], [0.687, 7.511, 13.819], [2.702, 3.452, 13.921], [-1.606, 2.894, 14.0], [-3.112, 4.649, 14.006], [6.609, 6.071, 14.013], [2.25, 5.75, 14.035], [0.375, 9.878, 14.099], [2.565, 6.946, 15.337], [2.334, 9.336, 15.318], [-1.558, 6.551, 15.346], [0.393, 2.394, 15.339], [-1.248, 4.125, 15.379], [4.291, 5.206, 15.359], [-7.18, 5.538, 15.393], [-3.234, 8.348, 15.426], [-4.893, 6.575, 15.893], [-2.927, 2.407, 15.918], [0.977, 5.189, 15.92], [-0.964, 9.34, 15.962], [-3.139, 4.833, 17.103], [0.768, 7.601, 17.112], [2.734, 3.452, 17.093], [6.654, 6.219, 17.119], [1.163, 1.718, 17.663], [5.065, 4.49, 17.681], [-0.812, 5.873, 17.688], [3.121, 8.644, 17.67], [-6.38, 4.855, 17.718], [-2.478, 7.622, 17.743], [-0.511, 3.465, 17.726], [3.393, 6.248, 17.738], [-4.711, 6.668, 19.036], [-0.806, 9.447, 19.05], [1.152, 5.286, 19.066], [-2.758, 2.513, 19.068], [1.45, 2.879, 19.098], [5.354, 5.651, 19.114], [-0.518, 7.035, 19.119], [-4.428, 4.257, 19.108], [-0.124, 1.156, 19.669], [3.781, 3.926, 19.682], [-2.104, 5.316, 19.698], [1.821, 8.083, 19.68], [-6.193, 4.958, 20.835], [-2.313, 7.751, 20.9], [-0.342, 3.576, 20.869], [3.563, 6.353, 20.881]]}, "structure_relaxed_in_r2scan": {"lattice_angstrom": [[7.841, 5.545, 0.0], [-7.841, 5.545, 0.0], [4.63, 0.413, 36.903]], "species": ["Ta", "B", "Ta", "B", "B", "B", "Ta", "Ta", "B", "B", "B", "B", "Ta", "Ta", "Ta", "Ta", "Ta", "Ta", "Ta", "Ta", "Si", "Ge", "Si", "Ge", "Si", "Ta", "Ta", "Si", "Ge", "Ge", "Si", "Ge", "Ge", "Si", "Si", "Ge", "Ge", "Si", "Si", "Ge", "Ge", "Ge", "Si", "Si", "Si", "Ge", "Si", "Si", "Si", "Si", "Ge", "Ge", "Ge", "Ge", "Si", "Si", "Si", "Si", "Ge", "Ge", "Ge", "Ge", "Si", "Si", "Si", "Si", "Ge", "Ge", "Ge", "Ge", "Si", "Si", "Si", "Si", "Ge", "Ge", "Ge", "Ge", "Si", "Si", "Si", "Si", "Ge", "Ge", "Ge", "Ge", "Si", "Si", "Si", "Si", "Ge", "Ge", "Ge", "Ge", "Si", "Si", "Si", "Si", "Ge", "Ge", "Ge", "Ge", "Si", "Si", "Ge", "Ge", "Ge", "Ge", "Si", "Si", "Ge", "Ge", "Si", "Si", "Si", "Si", "Ge", "Ge", "Si", "Ge", "Ta", "Ge", "Ge", "Si", "Ge", "Si", "Ta", "Ta", "Ta", "Ta", "Si", "Ta", "Ta", "B", "Ta", "Ta", "B", "B", "B", "Ta", "Ta", "Ta", "B", "Ta", "B", "B", "Ta", "Ta", "Ta", "Ta", "Ta", "Ta", "Ta", "Ta", "B", "B", "B", "B", "Ta", "Ta", "Ta", "Ta", "Ta", "Ta", "Ta", "Ta", "B", "B", "B", "B", "Ta", "Ta", "Ta", "Ta", "Ta", "Ta", "Ta", "Ta"], "cartesian_positions_angstrom": [[-2.43, 1.728, -15.561], [3.179, 2.783, -15.595], [1.475, 4.55, -15.554], [1.264, 6.926, -15.576], [-2.733, 4.181, -15.556], [7.138, 5.544, -15.557], [-0.439, 8.662, -15.49], [-4.428, 5.928, -15.503], [3.514, 4.043, -14.334], [1.52, 8.14, -14.271], [-2.401, 5.378, -14.203], [-0.46, 1.203, -14.19], [-0.873, 3.584, -14.078], [3.123, 6.32, -14.084], [-2.859, 7.71, -14.052], [-6.659, 4.967, -14.061], [0.094, 6.321, -13.557], [6.046, 4.788, -13.526], [-3.895, 3.584, -13.493], [1.92, 2.657, -13.388], [5.461, 7.111, -13.0], [-4.626, 6.015, -12.682], [1.895, 7.987, -12.187], [3.724, 4.209, -12.116], [-1.473, 8.096, -11.943], [-0.0, 1.353, -11.884], [-2.173, 5.601, -11.83], [0.252, 4.093, -11.738], [0.171, 9.746, -11.637], [-2.078, 3.138, -11.272], [3.881, 5.438, -9.956], [1.981, 6.952, -9.944], [1.97, 1.475, -9.906], [0.03, 5.524, -9.86], [-3.879, 5.63, -9.838], [-1.907, 7.108, -9.685], [5.892, 6.765, -9.654], [-7.704, 5.489, -9.585], [2.011, 8.283, -7.899], [3.87, 4.173, -7.888], [-3.907, 4.189, -7.896], [-0.012, 4.161, -7.867], [1.931, 2.762, -7.885], [-1.968, 2.768, -7.803], [-1.982, 8.383, -7.727], [0.04, 9.633, -7.698], [-3.938, 5.524, -5.894], [0.02, 0.032, -5.837], [0.005, 5.541, -5.896], [3.915, 5.539, -5.894], [1.97, 6.933, -5.899], [-1.976, 6.896, -5.852], [5.874, 6.923, -5.86], [-5.866, 6.953, -5.897], [-1.96, 8.317, -3.921], [1.96, 2.772, -3.921], [1.96, 8.317, -3.921], [-1.96, 2.772, -3.921], [-3.921, 4.158, -3.921], [0.0, 9.703, -3.921], [0.0, 4.158, -3.921], [3.921, 4.158, -3.921], [0.0, 0.0, -1.96], [3.921, 5.545, -1.96], [-3.921, 5.545, -1.96], [0.0, 5.545, -1.96], [-1.96, 6.931, -1.96], [-5.881, 6.931, -1.96], [1.96, 6.931, -1.96], [5.881, 6.931, -1.96], [1.96, 2.772, 0.0], [-1.96, 2.772, 0.0], [-1.96, 8.317, 0.0], [1.96, 8.317, 0.0], [0.0, 9.703, 0.0], [3.921, 4.158, 0.0], [-3.921, 4.158, 0.0], [0.0, 4.158, 0.0], [3.921, 5.545, 1.96], [0.0, 5.545, 1.96], [-7.841, 5.545, 1.96], [-3.921, 5.545, 1.96], [-5.881, 6.931, 1.96], [5.881, 6.931, 1.96], [-1.96, 6.931, 1.96], [1.96, 6.931, 1.96], [-1.96, 2.772, 3.921], [1.96, 8.317, 3.921], [1.96, 2.772, 3.921], [-1.96, 8.317, 3.921], [3.921, 4.158, 3.921], [0.0, 4.158, 3.921], [0.0, 9.703, 3.921], [-3.921, 4.158, 3.921], [-0.018, 5.548, 5.897], [-3.905, 5.552, 5.87], [3.946, 5.529, 5.896], [-0.021, 0.011, 5.876], [5.875, 6.947, 5.897], [1.967, 6.892, 5.828], [-5.879, 6.922, 5.86], [-1.962, 6.947, 5.919], [1.956, 8.404, 7.662], [1.964, 2.826, 7.759], [-0.052, 9.681, 7.818], [-3.884, 4.161, 7.823], [0.0, 4.171, 7.869], [3.955, 4.168, 7.891], [-1.926, 2.761, 7.888], [-1.973, 8.263, 7.963], [1.882, 6.942, 9.468], [1.908, 1.378, 9.627], [-0.031, 11.072, 9.752], [-3.968, 5.546, 9.78], [3.933, 5.602, 9.832], [0.022, 5.376, 9.966], [-1.937, 6.819, 9.985], [-1.915, 1.49, 9.956], [1.885, 8.152, 11.533], [1.583, 2.924, 11.536], [2.025, 5.553, 11.699], [-4.531, 4.458, 11.81], [0.077, 9.857, 11.881], [-0.78, 2.232, 12.145], [4.437, 5.173, 12.391], [-1.544, 6.506, 12.532], [-0.082, 4.604, 13.271], [-6.2, 6.223, 13.273], [3.757, 7.588, 13.315], [-1.947, 8.941, 13.348], [-3.64, 7.05, 13.569], [0.698, 7.496, 13.788], [2.698, 3.455, 13.852], [-1.608, 2.886, 13.937], [-3.112, 4.645, 13.965], [6.578, 6.062, 13.977], [2.232, 5.741, 14.019], [0.371, 9.867, 14.069], [2.584, 6.942, 15.335], [2.333, 9.337, 15.276], [-1.554, 6.545, 15.311], [0.387, 2.395, 15.294], [-1.236, 4.128, 15.366], [4.295, 5.19, 15.322], [-7.196, 5.54, 15.372], [-3.23, 8.329, 15.386], [-4.896, 6.571, 15.849], [-2.898, 2.416, 15.863], [0.985, 5.183, 15.889], [-0.934, 9.327, 15.908], [-3.16, 4.822, 17.068], [0.75, 7.58, 17.085], [2.734, 3.438, 17.058], [6.625, 6.192, 17.087], [1.156, 1.696, 17.574], [5.049, 4.464, 17.601], [-0.832, 5.849, 17.603], [3.113, 8.627, 17.588], [-6.385, 4.841, 17.683], [-2.472, 7.616, 17.705], [-0.514, 3.455, 17.693], [3.407, 6.237, 17.7], [-4.717, 6.637, 18.977], [-0.807, 9.421, 18.995], [1.142, 5.259, 18.994], [-2.755, 2.485, 19.005], [1.471, 2.869, 19.071], [5.359, 5.637, 19.084], [-0.511, 7.023, 19.1], [-4.412, 4.243, 19.083], [-0.095, 1.143, 19.586], [3.798, 3.904, 19.608], [-2.092, 5.298, 19.622], [1.848, 8.056, 19.598], [-6.22, 4.91, 20.793], [-2.324, 7.725, 20.848], [-0.367, 3.541, 20.82], [3.564, 6.319, 20.819]]}}], "notes_on_the_results": {"notes": ["in 1 of its 3 cells the two crystals have mixed, so the interface isn't abrupt: the barrier there is that of the mixed layer found, and not of the contact's own crystal and face, and the interface energy includes the heat of that reaction, as far as this thin cell and short search let it go", "the search could add or remove atoms at the chemical potentials given, as if from a reservoir, and the interface energy includes what that gained; had the two crystals been their only source, with pure elements left over, the same cells would give 1.43 J/m², or less if those elements reacted in turn"]}, "run_times": ["structure search with the learned potential PET-MAD, 4 runs (100 to 196 atoms): 505 to 858 s each on 16 vCPUs (AMD EPYC, Intel Xeon).", "r²SCAN relaxation in our DFT code, 3 runs (100 to 178 atoms): 69 to 415 s each on 16 vCPUs (AMD EPYC).", "r²SCAN single point in our DFT code (100 atoms): 316 s on 16 vCPUs (AMD EPYC).", "r²SCAN single point in our DFT code (150 atoms): 173 s on 16 vCPUs (Intel Xeon).", "r²SCAN single point in our DFT code (178 atoms): 341 s on 60 vCPUs (Intel Xeon)."]}